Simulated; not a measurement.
{"step": "H2O* + O* → 2 OH*", "face": "ScSi(010)", "about": "Part of a network of reactions for the thermal atomic layer deposition of ScSi on itself. The slab was cut from the crystal at rev-vdW-DF2's lattice (a = 3.975, b = 9.870, c = 3.658 Å), and is 7.6 Å thick, with its lowest 50% of atoms held and Sc and Si outermost. In rev-vdW-DF2 it had the lowest surface energy of 26 endings of 9 low-index faces that aren't polar, each in its smallest cell, at chemical potentials midway between those of the film's equilibria with its two neighbouring solids. In rev-vdW-DF2's tests of this slab with Cl, CO and an adatom, a finer k-mesh than the energies' moved an energy of adsorption by up to 0.01 eV (0.6%), a wider cell (where the site was the same) by 0.007 eV (0.3%), and more held layers by 0.02 eV (1.1%), where the percentages are of those energies' mean size. Its low work function can bring the program's warning of density in the vacuum, but 7.5 Å more vacuum moved the energies of HN(CH₃)₂, CH₃ and Br by at most 0.001 eV (0.1% of their binding).", "method": "Plane-wave PAW DFT in our DFT code. rev-vdW-DF2 made the structures and vibrations, from starts that learned potentials proposed, and r²SCAN+rVV10, optB88-vdW and RPBE are single points on those structures. optB88-vdW is close kin to rev-vdW-DF2, so their agreement shows little, and RPBE has no dispersion, so it binds large fragments too weakly. A star marks what is adsorbed. Each fragment is alone in its cell on a clean face, where a film that grows is crowded and rough. Energies are electronic, with no zero-point energy unless they say so. The slab is Sc32Si32, with its lowest 32 atoms held, in a cell of 1.16 nm² by 25 Å, with a dipole correction. Its k-mesh is 2×2 shifted for structures and 3×3 for energies, which are extrapolated from a Gaussian smearing of 0.2 eV. Each energy had a search for lower electronic states. rev-vdW-DF2's also tested for a magnet, and the other methods have spin only where it found one. Wavenumbers are with the slab held still, so by the reduced mass the stretch of a bond to one of its atoms is too low, by up to about half where that atom is much the lighter. Reactants and products are each at their lowest found, and apart, from runs that aren't among those timed here. Atoms count as bonded within 1.22 times the sum of their covalent radii plus 0.1 Å, and hollows of different stacking aren't told apart.", "search": "The learned potential PET-MAD began 18 scans and 40 guesses with the bonds half made, and refined the lowest, which it also tried at 24 other places. Another learned potential climbed from 32 copies of the lowest tops. DFT tried 2 of the lowest paths, and a lower one may exist. Moves between sites and conformers are taken to be faster than the step. One calculator jumped between all these structures, which is the likely cause of any warning on its trajectory's energy.", "known_errors": ["Against 15 barriers of small molecules on Ru, Rh, Ir and NiAl, derived from measurements (three are those of functionals that match molecular beams, one of them RPBE), the mean absolute error was 0.41 eV (46% of the mean size) in rev-vdW-DF2, 0.50 (55%) in r²SCAN+rVV10, 0.35 (39%) in optB88-vdW and 0.16 (18%) in RPBE. On average rev-vdW-DF2 put the 7 from the gas 0.56 eV (77%) too low, the 5 splittings on the surface 0.29 eV (31%) too low and the 3 recombinations 0.28 eV (22%) too high. In rev-vdW-DF2, 29 differences between them of over 0.2 eV (0.87 on average) were 58% off, and 86% had the right sign. So rev-vdW-DF2 missed our pass mark (0.2 eV and 25%, with differences under 50% off and 85% right in sign). RPBE met it. Trends between faces are barely tested. No measured case had a halogen, a precursor or a large ligand, or was on Mo or a silicide.", "A random 162 steps were searched again on PET-MAD alone, about three times as hard and from another seed. In rev-vdW-DF2 its top was over 0.1 eV lower (about 14% of a typical barrier) in 24, and that much higher in 11. Only 10 of the lower ones were converged saddles that lead to the products, and those were at most 0.5 eV lower.", "As a test of the program alone, VASP made r²SCAN+rVV10 single points on the same structures for 1099 steps of smaller fragments without spin. Its barriers differed from our DFT code's by a mean 0.004 eV (0.6% of their mean size), and by at most 0.03."], "outcome": "The top is a saddle that was converged on DFT's forces, with a negative curvature along its mode. DFT relaxations from its two sides gave the structures before and after it. Those could stop at 0.05 eV/Å, so either may be a shelf and no true minimum.", "top_above_the_reactants_eV": {"rev-vdW-DF2": -0.23, "r²SCAN+rVV10": -0.24, "optB88-vdW": -0.24, "RPBE": -0.15, "range": "0.09 eV, 42% of their mean size (0.01 eV without RPBE)"}, "reaction_energy_eV": {"rev-vdW-DF2": -1.2, "r²SCAN+rVV10": -1.31, "optB88-vdW": -1.23, "RPBE": -1.15, "range": "0.16 eV, 13% of their mean size (0.11 eV without RPBE)", "signs": "agree"}, "rates": {"about": "By transition-state theory, at kT/h over the highest in free energy of the top and the two sides, with no tunnelling, diffusion or count of equivalent paths. Where two fragments meet, a constant is per site, and is to be multiplied by both coverages. The adsorbate's atoms vibrate harmonically on a rigid slab, with imaginary modes and those under 50 cm⁻¹ raised to that, which understates the entropy of what is loosely bound.", "°C": [200, 300, 400], "forward": "In every method its free energy only falls, so it's at the theory's ceiling of kT/h, about 1e13 per s.", "backward": {"rev-vdW-DF2_zero_point_change_to_the_top_eV": -0.07, "rev-vdW-DF2_prefactor_over_the_top_at_300_°C_per_s": "5.2e+12", "log10_rate_constant_per_s": {"rev-vdW-DF2": [1.0, 3.4, 5.0], "r²SCAN+rVV10": [-0.1, 2.4, 4.2], "optB88-vdW": [0.7, 3.1, 4.8], "RPBE": [1.6, 3.8, 5.4], "range": [1.7, 1.4, 1.2], "range_without_RPBE": [1.1, 1.0, 0.8]}}}, "in_rev-vdW-DF2": {"apart": {"H2O*": "O to 1 Sc", "O*": "O to 2 Sc", "OH*": "O to 2 Sc"}, "along_the_path": {"before": {"eV_against_the_top_on_the_structures_mesh": 0.0, "parting_O1–H3_Å": 1.05, "forming_H3–O4_Å": 1.62, "bonded": "O to 1 Sc; O to 2 Sc"}, "top": {"eV_against_the_top_on_the_structures_mesh": 0.0, "parting_O1–H3_Å": 1.11, "forming_H3–O4_Å": 1.44, "bonded": "O to 1 Sc; O to 2 Sc"}, "after": {"eV_against_the_top_on_the_structures_mesh": -0.76, "parting_O1–H3_Å": 3.52, "forming_H3–O4_Å": 0.98, "bonded": "O to 1 Sc; O to 2 Sc"}}, "at_the_top": {"bonds_to_the_slab_Å": {"O1–Sc(s)": [2.24], "O4–Sc(s)": [2.02, 2.04]}, "own_bonds_Å": {"O1–H2": 0.97, "O1–H3": 1.11}, "bader_charge_e": -1.37, "bader_charges_e": {"O1": -1.24, "H2": 0.54, "H3": 0.61, "O4": -1.28}, "work_function_eV": {"clean": 2.93, "with_it": 3.0}, "d_band_centre_of_the_bonded_atoms_when_clean_eV": 1.38, "largest_move_of_a_slab_atom_Å": 0.56, "wavenumbers_cm-1": "191i 102 188 296 308 340 408 725 1143 1336 1578 3669", "structure_Å": "O1 0.00 0.00 2.03; H2 0.23 0.31 2.92; H3 0.46 -1.00 1.90; O4 1.14 -2.23 1.58; Sc(s) -0.30 1.24 0.19; Sc(s) 2.42 -1.46 0.22; Sc(s) 0.31 -3.66 0.38"}}, "notes": ["In rev-vdW-DF2, r²SCAN+rVV10, optB88-vdW, RPBE the top lies below the reactants or the products, so the barrier is only the rise to the higher of those."], "notes_on_the_results": {"doubts": ["The minimum just before the top, with the reactants side by side, lies 0.22 eV below them apart, so the barrier from there is that much higher."]}, "run_times": ["a search for a fragment's poses with the learned potential PET-MAD (67 atoms): 180 s on 16 vCPUs (AMD EPYC).", "a search for a step's saddles with the learned potential PET-MAD (68 atoms): 1,390 s on 16 vCPUs (Intel Xeon).", "rev-vdW-DF2 search for a saddle and its ends in our DFT code, with the learned potential PET-MAD choosing the steps (68 atoms): 576 s on 16 vCPUs (AMD EPYC).", "rev-vdW-DF2 relaxation of a slab in our DFT code (64 atoms): 66 s on 16 vCPUs (Intel Xeon).", "rev-vdW-DF2 single point on a slab in our DFT code, with a search for lower electronic states, 3 runs (64 to 68 atoms): 26 to 339 s each on 16 vCPUs (AMD EPYC, Intel Xeon).", "r²SCAN+rVV10 single point on a slab in our DFT code, with a search for lower electronic states, 2 runs (64 to 68 atoms): 99 to 127 s each on 16 vCPUs (AMD EPYC).", "optB88-vdW single point on a slab in our DFT code, with a search for lower electronic states, 2 runs (64 to 68 atoms): 34 to 35 s each on 16 vCPUs (AMD EPYC).", "RPBE single point on a slab in our DFT code, with a search for lower electronic states, 2 runs (64 to 68 atoms): 38 to 48 s each on 16 vCPUs (Intel Xeon).", "searches for saddles and their ends with a learned potential, and not DFT (68 atoms): 28 s on one shared H100.", "rev-vdW-DF2 force constants of an adsorbate by finite differences in our DFT code (68 atoms): 350 s on 16 vCPUs (Intel Xeon)."]}